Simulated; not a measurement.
{"formula": "CsCu2ICl2", "space_group": "P2_1/m", "property": "phonon spectrum", "method": {"name": "harmonic phonons by finite displacements in r²SCAN+rVV10", "program": "The DFT code for the forces and phonopy 4.13 for the interpolation, with our own scripts for the force constants and sums", "known_error": "In our tests of r²SCAN on insulators without moments, the highest optical frequency at Γ, without any longitudinal shift, was typically 1.3% from the measured one (91 crystals) and the entropy at 298 K 1.2% (62), with nine in ten within about 6 and 4%, but one soft polar mode was 30% too low."}, "notes": ["The force constants are from frozen waves at 8 distinct wavevectors, on a superlattice that is at least 11 Å across.", "The LO–TO splitting is from Born charges and ε∞ found by perturbation theory with r²SCAN.", "The optical frequencies at Γ are without the shift of the longitudinal modes.", "The sums over the modes are given whether or not the crystal survives to each temperature, and leave out anharmonicity and thermal expansion.", "An instability between the calculated wavevectors could be missed, as could a weak one to a uniform strain.", "The Debye temperature is that of a Debye spectrum with the same mean frequency, and can lie far from the usual one, which rests on the sound waves.", "The dispersion's lines are in the reciprocal axes of the conventional cell, and run from Γ up to the wave that doubles the primitive cell. A point with * is interpolated, which is least sure for the lowest branches, and can make a real mode imaginary. At ζ = 0 the longitudinal modes have their shift for that direction.", "Wavevectors q are in the reciprocal axes of the conventional cell.", "The values leave out spin–orbit coupling.", "The remaining notes are on the crystal's structure and ground state.", "r²SCAN+rVV10 puts Cu's and Ag's filled d levels too high, so such a compound's gap is typically 1 to 2 eV too narrow, and can close."], "caution": "Some of these results are doubtful; see the notes after them.", "structure": {"cell": {"a": 7.481, "b": 5.538, "c": 8.487, "beta": 110.19}, "sites": [["Cs", "2e", 0.1654, 0.25, 0.3586], ["Cu", "4f", 0.3878, 0.5088, 0.8501], ["I", "2e", 0.7015, 0.25, 0.9151], ["Cl", "2e", 0.1226, 0.25, 0.7494], ["Cl", "2e", 0.6393, 0.25, 0.3839]], "relaxed_in": "r²SCAN+rVV10", "starting_structure": "a calculated one from the Materials Project"}, "values": {"has_imaginary_modes": null, "highest_frequency_cm-1": 246, "optical_frequencies_at_gamma_cm-1": [36, 41, 44, 53, 54, 57, 59, 62, 63, 68, 71, 72, 77, 89, 90, 92, 92, 105, 105, 121, 124, 127, 140, 154, 156, 162, 164, 206, 208, 223, 228, 232, 242], "highest_longitudinal_frequency_at_gamma_cm-1": 245, "frequencies_at_zone_boundary_cm-1": {"q = (0, 1/2, 1/2)": [11, 11, 40, 40, 42, 42, 51, 51, 52, 52, 65, 65, 71, 71, 77, 77, 83, 83, 106, 106, 109, 109, 112, 112, 130, 130, 156, 156, 185, 185, 197, 197, 228, 228, 236, 236], "q = (1/2, 0, 1/2)": [14, 30, 32, 37, 42, 47, 47, 50, 51, 54, 58, 60, 63, 71, 75, 77, 91, 92, 95, 100, 104, 110, 123, 127, 130, 139, 155, 158, 161, 165, 206, 208, 223, 229, 241, 246], "q = (1/2, 1/2, 1/2)": [20, 20, 33, 33, 41, 41, 47, 47, 52, 52, 66, 66, 72, 72, 76, 76, 88, 88, 108, 108, 110, 110, 112, 112, 129, 129, 156, 156, 183, 183, 197, 197, 227, 227, 239, 239], "q = (1/2, 1/2, 0)": [22, 22, 34, 34, 45, 45, 45, 45, 51, 51, 64, 64, 74, 74, 74, 74, 86, 86, 108, 108, 111, 111, 112, 112, 129, 129, 156, 156, 184, 184, 196, 196, 230, 230, 234, 234], "q = (0, 0, 1/2)": [22, 28, 32, 33, 38, 41, 44, 53, 54, 60, 63, 64, 67, 68, 75, 77, 89, 91, 97, 97, 101, 105, 126, 128, 130, 139, 154, 156, 162, 164, 206, 208, 226, 228, 243, 245], "q = (1/2, 0, 0)": [22, 32, 33, 35, 38, 39, 51, 54, 55, 57, 62, 62, 64, 66, 76, 80, 89, 93, 93, 98, 103, 108, 121, 127, 131, 140, 155, 156, 163, 163, 206, 208, 226, 236, 236, 241], "q = (0, 1/2, 0)": [24, 24, 42, 42, 44, 44, 49, 49, 51, 51, 64, 64, 72, 72, 74, 74, 83, 83, 105, 105, 108, 108, 111, 111, 132, 132, 157, 157, 183, 183, 200, 200, 226, 226, 235, 235]}, "dispersion_cm-1": {"(ζ, 0, 0)": {"ζ = 0": [0, 0, 0, 36, 41, 44, 53, 54, 57, 60, 63, 68, 68, 71, 72, 77, 89, 90, 92, 93, 105, 112, 124, 126, 127, 140, 155, 156, 162, 164, 206, 208, 223, 231, 242, 242], "ζ = 1/4*": [14, 20, 27, 36, 39, 43, 50, 52, 56, 60, 62, 63, 68, 69, 74, 79, 89, 91, 94, 95, 104, 110, 122, 126, 130, 140, 155, 156, 162, 164, 206, 208, 225, 232, 241, 242], "ζ = 1/2": [22, 32, 33, 35, 38, 39, 51, 54, 55, 57, 62, 62, 64, 66, 76, 80, 89, 93, 93, 98, 103, 108, 121, 127, 131, 140, 155, 156, 163, 163, 206, 208, 226, 236, 236, 241]}, "(0, ζ, 0)": {"ζ = 0": [0, 0, 0, 36, 41, 44, 53, 54, 57, 59, 63, 63, 68, 71, 72, 77, 89, 90, 92, 92, 105, 120, 121, 124, 127, 140, 154, 155, 162, 185, 207, 208, 223, 228, 232, 242], "ζ = 1/4*": [23, 25, 28, 29, 40, 48, 49, 52, 54, 58, 61, 65, 70, 72, 74, 75, 84, 88, 95, 96, 108, 113, 117, 121, 129, 137, 155, 156, 170, 187, 203, 205, 225, 228, 233, 239], "ζ = 1/2": [24, 24, 42, 42, 44, 44, 49, 49, 51, 51, 64, 64, 72, 72, 74, 74, 83, 83, 105, 105, 108, 108, 111, 111, 132, 132, 157, 157, 183, 183, 200, 200, 226, 226, 235, 235]}, "(0, 0, ζ)": {"ζ = 0": [0, 0, 0, 36, 41, 44, 53, 54, 57, 60, 63, 68, 68, 71, 72, 77, 89, 90, 92, 97, 105, 107, 124, 127, 128, 140, 154, 155, 162, 164, 206, 208, 223, 231, 242, 245], "ζ = 1/4*": [13, 19, 23, 33, 39, 44, 47, 52, 60, 61, 61, 63, 68, 70, 73, 77, 89, 91, 94, 97, 105, 105, 125, 127, 129, 139, 154, 156, 162, 164, 206, 208, 224, 230, 242, 245], "ζ = 1/2": [22, 28, 32, 33, 38, 41, 44, 53, 54, 60, 63, 64, 67, 68, 75, 77, 89, 91, 97, 97, 101, 105, 126, 128, 130, 139, 154, 156, 162, 164, 206, 208, 226, 228, 243, 245]}}, "density_of_states": {"bin_width_cm-1": 20, "percent_of_modes": [3, 10, 16, 16, 9, 11, 8, 6, 4, 3, 4, 9, 2]}, "mean_frequency_cm-1": 109, "mean_frequency_by_element_cm-1": {"Cs": 57, "Cu": 98, "I": 86, "Cl": 157}, "debye_temperature_of_the_mean_frequency_K": 208, "widest_gap_cm-1": 15, "branch_groups": [{"branches": 26, "range_cm-1": [0, 140], "kinetic_energy_percent": {"Cu": 36, "Cs": 23, "Cl": 21, "I": 20}}, {"branches": 4, "range_cm-1": [154, 187], "kinetic_energy_percent": {"Cl": 41, "Cu": 38, "I": 20}}, {"branches": 2, "range_cm-1": [196, 208], "kinetic_energy_percent": {"Cl": 84, "Cu": 15}}, {"branches": 4, "range_cm-1": [223, 246], "kinetic_energy_percent": {"Cl": 80, "Cu": 19}}], "zero_point_energy_meV_per_atom": 20.2, "vibrational_free_energy_meV_per_atom": {"50 K": 18, "100 K": 10, "200 K": -22, "298 K": -64, "600 K": -240, "1000 K": -533}, "vibrational_entropy_J_per_K_mol_atoms": {"50 K": 10.3, "100 K": 21.9, "200 K": 37.1, "298 K": 46.6, "600 K": 63.7, "1000 K": 76.4}, "isochoric_heat_capacity_J_per_K_mol_atoms": {"50 K": 13.3, "100 K": 19.8, "200 K": 23.4, "298 K": 24.2, "600 K": 24.8, "1000 K": 24.9}, "isochoric_specific_heat_at_298_K_J_per_g_K": 0.317, "mean_on_site_force_constant_N_per_m": {"Cs": 30, "Cu": 48, "I": 70, "Cl": 60}, "rms_displacement_along_one_axis_at_298_K_Å": null, "rms_displacement_along_one_axis_at_0_K_Å": null, "rms_displacement_by_axis_at_298_K_Å": null}, "ground_state": {"method": "r²SCAN+rVV10", "program": "dft", "energy_above_hull_meV_per_atom": 0, "magnetic_order": "none"}, "notes_on_the_results": {"notes": ["The zone's boundary is listed only where a wave doubles the cell. The softest mode there has 42% of its kinetic energy on Cu, 30% on I and 20% on Cs. Cu moves furthest.", "A mode at Γ or on the zone's boundary is too soft, beside the calculation's noise, to be sure of its frequency or that it's real, so the displacements are unsettled and may be far off, and the sums at 50 to 200 K are less sure than the rest."]}, "run_times": {"this_property": ["r²SCAN+rVV10 single point, 92 runs: from 10 s (12 atoms, 96 k-points) to 45 s (24 atoms, 48 k-points) on 16 vCPUs (AMD EPYC), summing to 45 min.", "r²SCAN DFPT permittivity and Born charges with their ground state (12 atoms, 48 k-points, further k-points of its own for the field's response): 28 s on 16 vCPUs (AMD EPYC).", "phonopy, phonon spectrum and thermal properties from given force constants (12 atoms): 4 s on 4 vCPUs (AMD EPYC).", "phonopy, phonon density of states from given force constants (12 atoms): 2 s on 4 vCPUs (AMD EPYC).", "phonopy, phonon dispersion from given force constants (12 atoms): 2 s on 4 vCPUs (AMD EPYC).", "Together these used 12 vCPU-hours."]}}